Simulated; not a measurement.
{"formula": "Ce2Co3Ge5", "space_group": "Ibam", "property": "electric field gradients and quadrupole couplings", "method": {"name": "r²SCAN", "program": "dft", "known_error": "In our tests on 74 crystals, none a known magnet or with a U, 83 quadrupole couplings lay typically 10% from the measured ones, but small ones can be far off, and in four salts with nearly degenerate d orbitals Fe's Mössbauer splittings were mostly 1.6 to 3 times too large."}, "notes": ["The gradients are for atoms at rest. Vzz is the tensor's principal value of largest size. A coupling is the size of eQVzz/h, for the isotope's tabulated quadrupole moment Q (Stone, IAEA, INDC(NDS)-0833, 2021). A site's number counts its element's sites in the structure's order.", "Spin–orbit coupling is left out, which can move the gradients at and beside Ce. In our tests it moved some heavy elements' by next to nothing, and Bi's in Bi₂Se₃ by over half.", "The remaining notes are on the crystal's structure and ground state.", "r²SCAN leaves the 4f electron of trivalent Ce at the Fermi level, which can make an insulator a metal. A partly filled 4f shell has several states in r²SCAN, and a calculation can end in one that is up to 0.1 eV per atom above the lowest. r²SCAN puts the magnetic metals Cr, Fe and Co too low in energy beside many of their compounds, so one that has been made can seem unstable, most of all where that element is among its competing phases.", "r²SCAN can give a metal moments that are too large, or that the real one lacks, and can choose the wrong order."], "caution": "Some of these results are doubtful; see the notes after them.", "values": {"sites": {"Ce": {"Vzz_1e21_V_per_m2": null}, "Co1": {"Vzz_1e21_V_per_m2": 5.01, "asymmetry": 0.68, "Vzz_axis": "along b", "isotope": "59Co", "quadrupole_coupling_size_MHz": 50.9, "highest_NQR_line_MHz": 10.4}, "Co2": {"Vzz_1e21_V_per_m2": -2.77, "asymmetry": 0.1, "isotope": "59Co", "quadrupole_coupling_size_MHz": 28.2, "highest_NQR_line_MHz": 6.03}, "Ge1": {"Vzz_1e21_V_per_m2": 5.19, "asymmetry": 0.69, "isotope": "73Ge", "quadrupole_coupling_size_MHz": 24.6, "highest_NQR_line_MHz": 3.93}, "Ge2": {"Vzz_1e21_V_per_m2": -11.3, "asymmetry": 0.51, "isotope": "73Ge", "quadrupole_coupling_size_MHz": 53.6, "highest_NQR_line_MHz": 8.74}, "Ge3": {"Vzz_1e21_V_per_m2": -11.4, "asymmetry": 0.37, "isotope": "73Ge", "quadrupole_coupling_size_MHz": 53.9, "highest_NQR_line_MHz": 8.88}}}, "structure": {"cell": {"a": 9.715, "b": 11.713, "c": 5.88}, "sites": [["Ce", "8j", 0.2381, 0.3672, 0], ["Co", "4a", 0, 0, 0.25], ["Co", "8j", 0.1105, 0.6365, 0], ["Ge", "4b", 0.5, 0, 0.25], ["Ge", "8g", 0, 0.2365, 0.25], ["Ge", "8j", 0.1555, 0.1001, 0]], "relaxed_in": "r²SCAN", "starting_structure": "a calculated one from the Materials Project"}, "ground_state": {"method": "r²SCAN", "program": "dft", "energy_above_hull_meV_per_atom": 2, "magnetic_order": "ferrimagnetic", "kind_of_order_is_decided_in_this_method": false}, "notes_on_the_results": {"notes": ["In 10²¹ V/m², Vzz comes out as +4.61 (asymmetry 0.57) at Ce. That isn't given as a value, since the f shell may be partly filled, and this calculation can't be relied on for which of its orbitals are filled.", "By Löwdin's projections, Co1's d orbitals hold 7.89 electrons, and dxy + dx²−y² − (dxz + dyz)/2 − dz² is +0.11, with z along the axis of Vzz; Co2's d orbitals hold 7.99 electrons, and dxy + dx²−y² − (dxz + dyz)/2 − dz² is −0.10, with z along the axis of Vzz. These counts move charge from anions to cations, so they compare only between sites with like neighbours, and to about 0.03 electron. A positive imbalance makes Vzz more positive, but uneven p orbitals, which aren't counted, often outweigh it.", "At Ge1, Ge2 and Ge3, a coarser mesh of k-points may change the gradient by up to a quarter, or by 0.04 × 10²¹ V/m² where it is small.", "The gradients are those of the magnetic state, whose order, uneven filling of the orbitals or slight distortion can give a site a gradient or an asymmetry that the structure's symmetry forbids. Where it makes a site's atoms differ, the largest is given. Vzz runs from +2.41 to +4.61 at Ce. An NQR line leaves out the hyperfine field of that order, which would split it.", "The remaining notes are on the crystal's structure and ground state.", "The magnetic order is undecided, since the lowest states are too close to rank with confidence.", "In its magnetic order, a distortion shifts atoms by up to 0.01 Å, which is averaged out in the structure that is given."]}, "run_times": {"this_property": ["r²SCAN single point with electric field gradients, 2 runs (20 atoms, spin-polarised): 11 min (288 k-points) and 28 min (576 k-points) on 32 vCPUs.", "r²SCAN single point with electric field gradients, with its SCF unconverged (20 atoms, 288 k-points, spin-polarised): 9.9 min on 16 vCPUs (AMD EPYC).", "r²SCAN single point, with its SCF unconverged (20 atoms, 288 k-points, spin-polarised): 9.2 min on 16 vCPUs (AMD EPYC).", "r²SCAN single point (20 atoms, 288 k-points, spin-polarised): 10 min on 32 vCPUs (AMD EPYC).", "Together these used 31 vCPU-hours."]}}